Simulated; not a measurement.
{"formula": "CaLa2Sn2", "space_group": "P4/mbm", "property": "orbital make-up of the electronic states", "method": {"name": "r²SCAN, with Löwdin's projections of the states", "program": "our DFT code", "known_error": "In our tests on 61 crystals, our DFT code and VASP agreed within 0.05 eV on a centre and 1 point on a share nine times in ten, but another choice of orbitals often changes a share by 10 to 60% of itself, and typically moves a centre by 0.1 eV, or by 0.3 for an early metal's d and 0.7 for a metal's p."}, "notes": ["Our DFT code projects the states on free atoms' orbitals, made orthogonal by Löwdin's method, and our own script averages over energy, so counts and shares are approximate.", "A shell's centre is the mean energy of the middle 80% of its filled states, over all its element's atoms, and its marks are the means around their 10% and 90% points. Its count includes its share of the bonds, so a formally empty shell has one too.", "Energies are from the Fermi level, and states are counted down to −12 eV, or −17 for La 5d, Sn 5s and Sn 5p. A shell may have gaps between its marks, so its centre is a mean and needn't be a level. Weight in a distant band can pull a mark far out, and the centre too.", "Densities of states are of both spins, and are converged to about 5%, except beside narrow peaks and in dips. Those at the Fermi level are averaged over about 0.1 eV, so beside a steep edge they take in its tail.", "The rest of the states lies in shells that aren't named, such as most elements' outer s, or in no orbital, as between the atoms. Most metals' empty p shells aren't projected on, so their neighbours' counts and shares take in part of that weight.", "The empty d shell of Ca is projected on for the shares, and not for the counts.", "The d shells of Ca and La are wide enough to take in part of the neighbours' states, so their weight in the filled states and at the Fermi level can be too high.", "The f shell of La is empty in the free atom, so its count is mixed in from other states, and its weight in the filled states and at the Fermi level depends much on the projection.", "These states are calculated without spin–orbit coupling, which would split Sn 5p."], "values": {"filled_shells": {"La 5d": {"electrons_per_atom": 2.2, "centre_eV": -1.46, "lower_mark_eV": -5.2, "upper_mark_eV": -0.3}, "La 4f": {"electrons_per_atom": 0.1, "centre_eV": -1.16, "lower_mark_eV": -3.6, "upper_mark_eV": -0.3}, "Sn 5s": {"electrons_per_atom": 1.4, "centre_eV": -7.17, "lower_mark_eV": -8.3, "upper_mark_eV": -5.4}, "Sn 5p": {"electrons_per_atom": 3.2, "centre_eV": -1.83, "lower_mark_eV": -3.6, "upper_mark_eV": -0.8}}, "states_at_the_fermi_level_per_eV_per_atom": 0.41, "mean_states_per_eV_per_atom_in_ranges_from_the_fermi_level": {"−1.5 to 0 eV": 0.79, "−0.3 to 0 eV": 0.43, "0 to 0.3 eV": 0.44, "0 to 1.5 eV": 0.88}, "shares_at_the_fermi_level_percent": {"La 5d": 62, "Sn 5p": 12, "Ca 3d": 10, "La 4f": 5, "Sn 5s": 1, "the rest": 11}, "states_at_the_fermi_level_per_eV_per_atom_of_its_element": {"Ca 3d": 0.2, "La 5d": 0.63, "La 4f": 0.048, "Sn 5s": 0.006, "Sn 5p": 0.13}}, "structure": {"cell": {"a": 8.297, "c": 4.761}, "sites": [["Ca", "2a", 0, 0, 0], ["La", "4h", 0.1758, 0.6758, 0.5], ["Sn", "4g", 0.3769, 0.8769, 0]], "relaxed_in": "r²SCAN", "starting_structure": "a calculated one from the Alexandria database"}, "ground_state": {"method": "r²SCAN", "program": "our DFT code", "energy_above_hull_meV_per_atom": 1, "magnetic_order": "none"}, "notes_on_the_results": {"notes": ["Within 1.5 eV of the Fermi level the density of states, per eV and atom and averaged over about 0.1 eV, is highest (1.73) at the upper end of that range. Within 1.5 eV of the Fermi level it is lowest (0.41) at the Fermi level."]}, "run_times": {"this_property": ["Our DFT code, r²SCAN single point with density of states, 2 runs (10 atoms, 200 k-points, 896-point k-mesh for the density of states): 25 to 26 s each on 16 vCPUs (AMD EPYC).", "Of these, the runs added for the analysis of the shells (methods run: r²SCAN) used 6.7 vCPU-minutes.", "Of these, the runs added for the analysis of the Fermi level (methods run: r²SCAN) used 6.9 vCPU-minutes.", "A calculation may also rest on runs that weren't added for it."]}}